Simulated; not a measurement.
{"formula": "Ba3Bi2CdO9", "space_group": "P-3m1", "property": "plasma frequency and Fermi velocity", "method": {"name": "r²SCAN", "program": "The DFT code and BoltzTraP2 26.3.1", "known_error": "In our tests on 28 metals, its plasma frequencies missed the measured ones by 13% in the median and were mostly too high, most of all in the magnets Fe and FeSn, at 1.7 and 2.6 times the measured."}, "notes": ["BoltzTraP2 interpolated the bands from 724 irreducible k-points. The sums over the Fermi surface are at 300 K, without spin–orbit coupling. The plasma frequency is Drude's, unscreened. All electrons are taken to have one mean free path λ, which isn't calculated. Correlations that make electrons heavier are left out."], "caution": "Some of these results are doubtful; see the notes after them.", "structure": {"cell": {"a": 6.045, "c": 7.436}, "sites": [["Ba", "1a", 0, 0, 0], ["Ba", "2d", "1/3", "2/3", 0.3427], ["Bi", "2d", "1/3", "2/3", 0.8299], ["Cd", "1b", 0, 0, 0.5], ["O", "3e", 0.5, 0, 0], ["O", "6i", 0.1706, 0.8294, 0.6774]], "relaxed_in": "r²SCAN", "starting_structure": "a calculated one from the Alexandria database"}, "values": {"plasma_frequency_eV": 1.18, "rms_fermi_velocity_1e5_m_per_s": 2.8, "resistivity_times_mean_free_path_1e-16_ohm_m2": 143, "lowest_plasma_frequency_eV": 1.13, "highest_plasma_frequency_eV": 1.2, "resistivity_times_mean_free_path_along_best_axis_1e-16_ohm_m2": 137, "resistivity_times_mean_free_path_along_worst_axis_1e-16_ohm_m2": 158}, "ground_state": {"method": "r²SCAN", "program": "dft", "energy_above_hull_meV_per_atom": 5, "magnetic_order": "none"}, "notes_on_the_results": {"notes": ["The plasma frequency is 1.20 eV in the ab plane and 1.13 along c, with a root mean square of 1.18. On their own k-mesh, these sums have 0.11 states per eV and atom at the Fermi level.", "The resistivity times λ is 137 × 10⁻¹⁶ Ω m² in the ab plane and 158 along c, with a harmonic mean of 143.", "In this method it has few carriers, whose number rests on a slight overlap of the bands, so these figures are only rough.", "The remaining notes are on the crystal's structure and ground state.", "The ground state's bands, in r²SCAN, touch or overlap only slightly, and that functional can close a real gap."]}, "run_times": {"this_property": ["r²SCAN single point with band energies, 7 runs (15 atoms, 243 k-points): from 5 s (bands at 55 k-points) to 33 s (bands at 320 k-points) on 16 vCPUs, summing to 1.9 min.", "BoltzTraP2, band interpolation and Boltzmann transport, 4 runs (15 atoms, 6 bands): from 2 s (55 irreducible k-points) to 6 s (724 irreducible k-points) on 4 vCPUs (AMD EPYC), summing to 14 s.", "Together these used 32 vCPU-minutes."]}}